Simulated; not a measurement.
{"formula": "V2CoPt3", "space_group": "Cmmm", "property": "altermagnetism and spin splitting", "method": {"name": "r²SCAN", "program": "dft", "known_error": "Its classing of a given order agreed with a second analysis for all 137 antiferromagnets in our tests, so it is as sure as the calculated order and structure."}, "notes": ["In the calculated order, spins are opposed in all of the Co–V pairs at 2.68 Å and in all of the V–V pairs at 2.77 Å. The real crystal's pattern can be another.", "The values leave out spin–orbit coupling.", "The remaining notes are on the crystal's structure and ground state.", "r²SCAN puts the magnetic metals Cr, Fe and Co too low in energy beside many of their compounds, so one that has been made can seem unstable, most of all where that element is among its competing phases.", "r²SCAN can give a metal moments that are too large, or that the real one lacks, and can choose the wrong order.", "r²SCAN's large moments on V made several metals' volumes over 5% too large in our tests."], "values": {"is_altermagnet": false, "largest_spin_moment_within_a_sphere_μB": 1.87}, "structure": {"cell": {"a": 3.833, "b": 11.501, "c": 3.812}, "sites": [["V", "4i", 0, 0.3367, 0], ["Co", "2a", 0, 0, 0], ["Pt", "2c", 0.5, 0, 0.5], ["Pt", "4j", 0, 0.1658, 0.5]], "relaxed_in": "r²SCAN", "starting_structure": "a calculated one from the Alexandria database"}, "ground_state": {"method": "r²SCAN", "program": "dft", "energy_above_hull_meV_per_atom": 56, "magnetic_order": "antiferromagnetic"}, "notes_on_the_results": {"notes": ["It isn't an altermagnet, since a translation takes one spin's atoms to the other's, which makes the two spins' bands the same at every k-point. None of the orders that were searched is one."]}}